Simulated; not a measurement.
{"formula": "Ca2LaMg", "space_group": "I4/mmm", "property": "plasma frequency and Fermi velocity", "method": {"name": "r²SCAN", "program": "The DFT code and BoltzTraP2 26.3.1", "known_error": "In our tests on 28 metals, its plasma frequencies missed the measured ones by 13% in the median and were mostly too high, most of all in the magnets Fe and FeSn, at 1.7 and 2.6 times the measured."}, "notes": ["BoltzTraP2 interpolated the bands from 1156 irreducible k-points. The sums over the Fermi surface are at 300 K, without spin–orbit coupling. The plasma frequency is Drude's, unscreened. All electrons are taken to have one mean free path λ, which isn't calculated. Correlations that make electrons heavier are left out.", "These are the figures of the magnetic order that is given, and can change much with that order."], "caution": "The crystal's structure or ground state is in some doubt; see the notes after the results.", "values": {"plasma_frequency_eV": 0.91, "rms_fermi_velocity_1e5_m_per_s": 1.56, "resistivity_times_mean_free_path_1e-16_ohm_m2": 101, "lowest_plasma_frequency_eV": 0.88, "highest_plasma_frequency_eV": 0.97, "resistivity_times_mean_free_path_along_best_axis_1e-16_ohm_m2": 89.0, "resistivity_times_mean_free_path_along_worst_axis_1e-16_ohm_m2": 108}, "structure": {"cell": {"a": 5.678, "c": 18.38}, "sites": [["Ca", "4c", 0, 0.5, 0], ["Ca", "4e", 0, 0, 0.1463], ["La", "4e", 0, 0, 0.3538], ["Mg", "4d", 0, 0.5, 0.25]], "relaxed_in": "r²SCAN", "starting_structure": "a calculated one from the Alexandria database"}, "ground_state": {"method": "r²SCAN", "program": "dft", "energy_above_hull_meV_per_atom": 18, "magnetic_order": "antiferromagnetic"}, "notes_on_the_results": {"notes": ["The plasma frequency is 0.88 eV in the ab plane and 0.97 along c, with a root mean square of 0.91. On their own k-mesh, these sums have 0.48 states per eV and atom at the Fermi level.", "The resistivity times λ is 108 × 10⁻¹⁶ Ω m² in the ab plane and 89.0 along c, with a harmonic mean of 101.", "The remaining notes are on the crystal's structure and ground state.", "Only some starts reach its moments, and DFT often gives such a metal moments that the real one lacks, so this one's may not be real.", "In its magnetic order, a distortion strains the crystal by up to 0.7%, which is averaged out in the structure that is given."]}, "run_times": {"this_property": ["r²SCAN single point with band energies, 10 runs (16 atoms, 160 k-points, spin-polarised): from 38 s (bands at 32 k-points) to 2.8 min (bands at 578 k-points) on 16 vCPUs (AMD EPYC), summing to 17 min.", "BoltzTraP2, band interpolation and Boltzmann transport, 5 runs (16 atoms): from 3 s (20 bands, 32 irreducible k-points) to 11 s (22 bands, 1,156 irreducible k-points) on 4 vCPUs (AMD EPYC), summing to 27 s.", "Together these used 4.6 vCPU-hours."]}}